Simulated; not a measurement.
{"formula": "Ti4Ir7Sn6", "space_group": "Im-3m", "property": "Mössbauer parameters", "of": {"nucleus": "193Ir"}, "method": {"name": "r²SCAN", "program": "dft", "known_error": "These runs use the DFT code's usual PAW data, as the ground state did."}, "notes": ["The hyperfine field rests on the calculated magnetic order, leaves out its orbital and dipolar parts, which can be as large, and isn't given as a value. It has hardly been tested at this nucleus, and may be several times off.", "Spin–orbit coupling is left out, which can move the gradients at and beside Ir and Sn. In our tests it moved some heavy elements' by next to nothing, and Bi's in Bi₂Se₃ by over half.", "The gradients are those of the magnetic state, whose order, uneven filling of the orbitals or slight distortion can give a site a gradient or an asymmetry that the structure's symmetry forbids."], "caution": "The crystal's structure or ground state is in some doubt; see the notes after the results.", "values": {"sites": {"Ir1": {"isomer_shift_mm_per_s": -0.63, "quadrupole_splitting_mm_per_s": 0.15, "Vzz_1e21_V_per_m2": 0.97, "asymmetry": 0, "Vzz_axis": "along ⟨111⟩", "contact_hyperfine_field_T": null}, "Ir2": {"isomer_shift_mm_per_s": -0.68, "quadrupole_splitting_mm_per_s": 0.09, "Vzz_1e21_V_per_m2": 0.58, "asymmetry": 0.33, "Vzz_axis": "along ⟨100⟩", "contact_hyperfine_field_T": null}}, "mean_isomer_shift_mm_per_s": -0.67}, "structure": {"cell": {"a": 8.426}, "sites": [["Ti", "8c", 0.25, 0.25, 0.25], ["Ir", "2a", 0, 0, 0], ["Ir", "12d", 0.25, 0, 0.5], ["Sn", "12e", 0.3082, 0, 0]], "relaxed_in": "r²SCAN", "starting_structure": "a guess, made by putting other elements into a known structure and scaling its cell"}, "ground_state": {"method": "r²SCAN", "program": "dft", "energy_above_hull_meV_per_atom": 288, "magnetic_order": "ferromagnetic"}, "notes_on_the_results": {"notes": ["The parameters are for atoms at rest. Velocities are for the γ ray of 73 keV. The splitting has the sign of eQVzz, for the ground level's tabulated quadrupole moment Q of +751 mb (Stone, IAEA, INDC(NDS)-0833, 2021). A site's number counts its element's sites in the structure's order.", "At Ir1 the calculation gives a contact hyperfine field of −10.7 T, counted as positive along the crystal's net spin moment.", "At Ir2 the calculation gives a contact hyperfine field of −12.2 T, counted as positive along the crystal's net spin moment.", "By Löwdin's projections in the DFT code, Ir1's d orbitals hold 8.29 electrons, and dxy + dx²−y² − (dxz + dyz)/2 − dz² is +0.02, with z along the axis of Vzz; Ir2's d orbitals hold 8.15 electrons, and dxy + dx²−y² − (dxz + dyz)/2 − dz² is −0.01, with z along the axis of Vzz. These counts move charge from anions to cations, so they compare only between sites with like neighbours, and to about 0.03 electron. A positive imbalance makes Vzz more positive, but uneven p orbitals, which aren't counted, often outweigh it.", "The isomer shift is against Ir metal, from the density at the nucleus by a straight line that is fitted to the measured shifts of 7 sites. So few sites make the known error itself unsure, and five of them are complex ions, which we calculated in salts of our own choice.", "The structure's symmetry would allow no gradient at Ir1, but the calculated crystal lies slightly off that symmetry, by too little to be shown.", "The remaining notes are on the crystal's structure and ground state.", "DFT often gives a metal weak moments that the real one lacks, so this one's may not be real.", "In its magnetic order, a distortion strains the crystal by up to 0.7% and shifts atoms by up to 0.02 Å, which is averaged out in the structure that is given."]}, "run_times": {"this_property": ["r²SCAN single point with electric field gradients (17 atoms, 9×9×9 k-mesh, spin-polarised): 2.1 min on 16 vCPUs (Intel Xeon).", "r²SCAN single point with electric field gradients on a coarser k-mesh as a check (17 atoms, 7×7×7 k-mesh, spin-polarised): 88 s on 16 vCPUs (Intel Xeon).", "r²SCAN single point (17 atoms, 8×8×8 k-mesh, spin-polarised): 45 s on 16 vCPUs (AMD EPYC).", "Together these used 69 vCPU-minutes."]}}